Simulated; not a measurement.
{"formula": "BaRhIrSb2", "space_group": "I-4m2", "property": "orbital make-up of the electronic states", "method": {"name": "r²SCAN+rVV10, with Löwdin's projections of the states", "program": "our DFT code", "known_error": "In our tests on 61 crystals, our DFT code and VASP agreed within 0.05 eV on a centre and 1 point on a share nine times in ten, but another choice of orbitals often changes a share by 10 to 60% of itself, and typically moves a centre by 0.1 eV, or by 0.3 for an early metal's d and 0.7 for a metal's p."}, "notes": ["Our DFT code projects the states on free atoms' orbitals, made orthogonal by Löwdin's method, and our own script averages over energy, so counts and shares are approximate.", "A shell's centre is the mean energy of the middle 80% of its filled states, over all its element's atoms, and its marks are the means around their 10% and 90% points. Its count includes its share of the bonds, so a formally empty shell has one too.", "Energies are from the Fermi level, and states are counted down to −12 eV, or −17 for Ba 5p, Sb 5s and Sb 5p. A shell may have gaps between its marks, so its centre is a mean and needn't be a level. Weight in a distant band can pull a mark far out, and the centre too.", "Densities of states are of both spins, and are converged to about 5%, except beside narrow peaks and in dips. Those at the Fermi level are averaged over about 0.1 eV, so beside a steep edge they take in its tail.", "The rest of the states lies in shells that aren't named, such as most elements' outer s, or in no orbital, as between the atoms. Most metals' empty p shells aren't projected on, so their neighbours' counts and shares take in part of that weight.", "The empty d shell of Ba is projected on for the shares, and not for the counts.", "The d shell of Ba is wide enough to take in part of the neighbours' states, so its weight at the Fermi level can be too high.", "These states are calculated without spin–orbit coupling, which would split Ba 5p, Ir 5d and Sb 5p."], "values": {"filled_shells": {"Ba 5p": {"electrons_per_atom": 6.0, "centre_eV": -14.25, "lower_mark_eV": -14.6, "upper_mark_eV": -13.6}, "Rh 4d": {"electrons_per_atom": 8.5, "centre_eV": -2.93, "lower_mark_eV": -5.0, "upper_mark_eV": -1.4}, "Ir 5d": {"electrons_per_atom": 8.2, "centre_eV": -3.15, "lower_mark_eV": -5.2, "upper_mark_eV": -1.4}, "Sb 5s": {"electrons_per_atom": 1.7, "centre_eV": -10.17, "lower_mark_eV": -11.2, "upper_mark_eV": -5.1}, "Sb 5p": {"electrons_per_atom": 3.7, "centre_eV": -3.88, "lower_mark_eV": -5.8, "upper_mark_eV": -1.1}}, "states_at_the_fermi_level_per_eV_per_atom": 0.52, "mean_states_per_eV_per_atom_in_ranges_from_the_fermi_level": {"−1.5 to 0 eV": 0.41, "−0.3 to 0 eV": 0.49, "0 to 0.3 eV": 0.54, "0 to 1.5 eV": 0.68}, "shares_at_the_fermi_level_percent": {"Ba 5d": 27, "Sb 5p": 26, "Ir 5d": 17, "Rh 4d": 16, "Sb 5s": 3, "the rest": 11}, "states_at_the_fermi_level_per_eV_per_atom_of_its_element": {"Ba 5d": 0.7, "Rh 4d": 0.41, "Ir 5d": 0.43, "Sb 5s": 0.04, "Sb 5p": 0.34}}, "structure": {"cell": {"a": 4.228, "c": 13.704}, "sites": [["Ba", "2a", 0, 0, 0], ["Rh", "2c", 0, 0.5, 0.25], ["Ir", "2d", 0, 0.5, 0.75], ["Sb", "4e", 0, 0, 0.36]], "relaxed_in": "r²SCAN+rVV10", "starting_structure": "a calculated one from the Alexandria database"}, "ground_state": {"method": "r²SCAN+rVV10", "program": "our DFT code", "energy_above_hull_meV_per_atom": 58, "magnetic_order": "none"}, "notes_on_the_results": {"notes": ["Within 1.5 eV of the Fermi level the density of states, per eV and atom and averaged over about 0.1 eV, is highest (0.97) at +0.85 eV. It stays above half of that from −0.18 to +1.13 eV. Within 1.5 eV of the Fermi level it is lowest (0.28) at −0.70 eV."]}, "run_times": {"this_property": ["Our DFT code, r²SCAN+rVV10 single point with density of states, 2 runs (5 atoms, 9×9×9 k-mesh, 16×16×16 k-mesh for the density of states): 26 to 34 s each on 16 vCPUs (AMD EPYC).", "Of these, the runs added for the analysis of the shells (methods run: r²SCAN+rVV10) used 9.1 vCPU-minutes.", "Of these, the runs added for the analysis of the Fermi level (methods run: r²SCAN+rVV10) used 6.9 vCPU-minutes.", "A calculation may also rest on runs that weren't added for it."]}}